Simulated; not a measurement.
{"formula": "Rb3TaS4", "space_group": "Pnma", "property": "refractive index and optical absorption", "method": {"name": "r²SCAN+rVV10 by independent particles, moved to HSE06's gap, without excitons, local fields, phonons or spin–orbit coupling", "program": "dft", "known_error": "In our tests on 54 crystals with direct gaps over 1.2 eV, it missed the refractive index measured below the gap by 3% on average, while Abbe numbers were about a quarter too high, and absorption near the edge was often only half the measured."}, "notes": ["The onsets share the error of HSE06's gap. In our tests on 150 semiconductors to which it gave 1 to 4 eV, HSE06 missed the measured gap by 0.3 eV on average, and was up to about 1 eV too narrow in ionic ones.", "The remaining notes are on the crystal's structure and ground state.", "The gap in r²SCAN+rVV10 is typically 20 to 30% too narrow, by our tests."], "values": {"refractive_index_at_long_wavelengths": 1.99, "electronic_permittivity": 3.96, "refractive_index_at_589_nm": 2.08, "refractive_index_at_589_nm_by_polarisation": {"along a": 2.07, "along b": 2.09, "along c": 2.07}, "birefringence_at_long_wavelengths": 0.016, "birefringence_at_589_nm": 0.018, "abbe_number": 15, "onset_of_direct_absorption_at_1_per_μm_eV": 4.0, "onset_above_band_gap_eV": 0.16, "onset_of_direct_absorption_at_10_per_μm_eV": 4.12, "direct_absorption_at_589_nm_per_μm": 0, "efficiency_of_an_ideal_solar_cell_0.5_μm_thick_by_direct_absorption_percent": 0.0}, "structure": {"cell": {"a": 9.559, "b": 10.975, "c": 9.601}, "sites": [["Rb", "4c", 0.1422, 0.25, 0.0853], ["Rb", "8d", 0.0509, 0.5419, 0.29], ["Ta", "4c", 0.2179, 0.25, 0.5159], ["S", "4c", -0.0015, 0.25, 0.4226], ["S", "4c", 0.1999, 0.25, 0.7516], ["S", "8d", 0.1672, 0.5786, 0.9494]], "relaxed_in": "r²SCAN+rVV10", "starting_structure": "a calculated one from the Materials Project"}, "ground_state": {"method": "r²SCAN+rVV10", "program": "dft", "energy_above_hull_meV_per_atom": 0, "magnetic_order": "none"}, "notes_on_the_results": {"notes": ["Every transition is moved up by 0.65 eV, which makes the least direct gap 3.83 eV, as in HSE06. That is also its band gap.", "The transition across r²SCAN+rVV10's least direct gap, at Γ, is forbidden or nearly so: its Kane energy 2|p|²/m is under 0.01 eV. The first transition at that point whose mean Kane energy is 1 eV or more lies 0.39 eV higher.", "The polarisations' onsets lie close together: their spread, from where one reaches 1 per μm to where all do, is 0.05 eV.", "Up to 11 eV, the mean ε₂, smoothed, has 5 peaks, of which the lowest in energy and the most prominent are 6.5 at 4.5 eV, 5.8 at 5.2 eV, 3.7 at 6.1 eV and 4.9 at 7.7 eV."]}, "run_times": {"this_property": ["HSE06 single point with band energies (32 atoms, 4 k-points, bands at 4 k-points): 46 s on 32 vCPUs (AMD EPYC).", "r²SCAN+rVV10 single point with independent-particle optics, 2 runs (32 atoms, 3×3×3 k-mesh): 36 s (1 k-point for the optics, 92 empty bands) and 9.1 min (194 empty bands) on 16 vCPUs (AMD EPYC).", "Together these used 3.0 vCPU-hours."]}}